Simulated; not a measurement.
{"formula": "Pd2Pt2Sn", "space_group": "C2/m", "property": "orbital make-up of the electronic states", "method": {"name": "r²SCAN, with Löwdin's projections of the states", "program": "our DFT code", "known_error": "In our tests on 61 crystals, our DFT code and VASP agreed within 0.05 eV on a centre and 1 point on a share nine times in ten, but another choice of orbitals often changes a share by 10 to 60% of itself, and typically moves a centre by 0.1 eV, or by 0.3 for an early metal's d and 0.7 for a metal's p."}, "notes": ["Our DFT code projects the states on free atoms' orbitals, made orthogonal by Löwdin's method, and our own script averages over energy, so counts and shares are approximate.", "A shell's centre is the mean energy of the middle 80% of its filled states, over all its element's atoms, and its marks are the means around their 10% and 90% points. Its count includes its share of the bonds, so a formally empty shell has one too.", "Energies are from the Fermi level, and states are counted down to −12 eV, or −17 for Sn 5s and Sn 5p. A shell may have gaps between its marks, so its centre is a mean and needn't be a level. Weight in a distant band can pull a mark far out, and the centre too.", "Densities of states are of both spins, and are converged to about 5%, except beside narrow peaks and in dips. Those at the Fermi level are averaged over about 0.1 eV, so beside a steep edge they take in its tail.", "The rest of the states lies in shells that aren't named, such as most elements' outer s, or in no orbital, as between the atoms. Most metals' empty p shells aren't projected on, so their neighbours' counts and shares take in part of that weight.", "These states are calculated without spin–orbit coupling, which would split Pt 5d and Sn 5p."], "structure": {"cell": {"a": 8.819, "b": 4.073, "c": 6.206, "beta": 134.34}, "sites": [["Pd", "4i", 0.1956, 0, 0.7965], ["Pt", "4i", 0.4009, 0, 0.6005], ["Sn", "2a", 0, 0, 0]], "relaxed_in": "r²SCAN", "starting_structure": "a calculated one from the Alexandria database"}, "values": {"filled_shells": {"Pd 4d": {"electrons_per_atom": 9.3, "centre_eV": -2.88, "lower_mark_eV": -5.1, "upper_mark_eV": -0.9}, "Pt 5d": {"electrons_per_atom": 9.1, "centre_eV": -3.12, "lower_mark_eV": -5.4, "upper_mark_eV": -0.8}, "Sn 5s": {"electrons_per_atom": 1.3, "centre_eV": -8.67, "lower_mark_eV": -10.1, "upper_mark_eV": -3.1}, "Sn 5p": {"electrons_per_atom": 2.6, "centre_eV": -4.6, "lower_mark_eV": -6.7, "upper_mark_eV": -1.3}}, "states_at_the_fermi_level_per_eV_per_atom": 0.54, "mean_states_per_eV_per_atom_in_ranges_from_the_fermi_level": {"−1.5 to 0 eV": 1.1, "−0.3 to 0 eV": 0.66, "0 to 0.3 eV": 0.47, "0 to 1.5 eV": 0.4}, "shares_at_the_fermi_level_percent": {"Pt 5d": 45, "Pd 4d": 29, "Sn 5p": 12, "Sn 5s": 3, "the rest": 12}, "states_at_the_fermi_level_per_eV_per_atom_of_its_element": {"Pd 4d": 0.39, "Pt 5d": 0.61, "Sn 5s": 0.076, "Sn 5p": 0.31}}, "ground_state": {"method": "r²SCAN", "program": "our DFT code", "energy_above_hull_meV_per_atom": 47, "magnetic_order": "none"}, "notes_on_the_results": {"notes": ["Within 1.5 eV of the Fermi level the density of states, per eV and atom and averaged over about 0.1 eV, is highest (1.83) at the lower end of that range. Within 1.5 eV of the Fermi level it is lowest (0.33) at the upper end of that range."]}, "run_times": {"this_property": ["Our DFT code, r²SCAN single point with density of states (5 atoms, 10×10×10 k-mesh, 19×19×19 k-mesh for the density of states): 21 s on 16 vCPUs (AMD EPYC)."]}}